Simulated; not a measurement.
{"formula": "Ag3Te2Cl2", "space_group": "C2/m", "property": "optical response and colour of a metal", "method": {"name": "r²SCAN+rVV10", "program": "dft", "known_error": "In our tests on 21 metals, its reflectance near 633 nm missed the measured one by 4 percentage points in the median, but by 19 to 28 in copper, TiN and AuAl₂, and in an earlier test by 38 in VN."}, "notes": ["The spectrum is that of independent particles, without local fields or spin–orbit coupling. The free electrons' damping isn't calculated, but taken as 0.1 eV. The transitions between bands are smeared by 0.1 eV, and their lifetimes, which would smooth peaks and dips, are left out.", "A reflectance is a flat surface's at normal incidence, and the colour is that of its mirror reflection in daylight. They and ε are means over polarisations. The film is free-standing and has that mean ε, and the sunlight is AM1.5G. The sphere is far smaller than the wavelength, and a value for a range is a mean over photon energy. The dip is the lowest clear local minimum from 390 to 750 nm, and its place is only rough.", "r²SCAN+rVV10 puts the filled d bands of Ag too high, so any transitions from them begin too low, in a true metal by some tenths of an eV.", "The lowest plasmon is taken as the first energy at which ε₁ rises through zero with an ε₂ under 2, or under 5 if that zero is sharp. The strongest peak of energy loss can lie far higher. Over 8 eV ε₁ often grazes zero, so the plasmon can be many eV wide, and another zero could have counted. Its energy hasn't been tested against measurement."], "values": {"unscreened_plasma_energy_of_free_electrons_eV": 2.31, "least_unscreened_plasma_energy_over_polarisations_eV": 1.21, "polarisation_of_plasmon_and_onset": "in the direction in which the crystal conducts best", "lowest_plasmon_eV": 15.15, "interband_onset_eV": null, "reflectance_percent": {"450 nm": 23, "550 nm": 18, "633 nm": 20, "650 nm": 20}, "permittivity_at_633_nm": {"ε1": 5.1, "ε2": 2.8}, "dip_in_reflectance": {"wavelength_nm": 550, "reflectance_percent": 18}, "interband_ε2": {"0.5 eV": 5.7, "0.75 eV": 2.2, "1 eV": 2.7, "1.25 eV": 4.5, "1.5 eV": 5.1, "2 eV": 2.8, "3 eV": 5.0, "5 eV": 6.3}, "colour_CIELAB": {"L*": 51, "a*": 4, "b*": -7, "C*": 8}, "sunlight_absorbed_by_an_opaque_piece_percent": 72, "daylight_through_a_10_nm_film_percent": 73, "width_of_hyperbolic_range_eV": 0.76, "absorption_of_a_small_sphere_in_water_um2_per_um3": {"400 to 700 nm": 7.3, "700 to 1350 nm": 11}, "mean_interband_ε2_from_800_to_2500_nm": 3.7}, "structure": {"cell": {"a": 14.812, "b": 4.011, "c": 7.046, "beta": 124.33}, "sites": [["Ag", "2a", 0, 0, 0], ["Ag", "4i", 0.2942, 0, 0.3137], ["Te", "4i", 0.0856, 0, 0.7242], ["Cl", "4i", 0.3484, 0, 0.7466]], "relaxed_in": "r²SCAN+rVV10", "starting_structure": "a calculated one from the Alexandria database"}, "ground_state": {"method": "r²SCAN+rVV10", "program": "dft", "energy_above_hull_meV_per_atom": 36, "magnetic_order": "none"}, "notes_on_the_results": {"notes": ["The free electrons' plasma energy is 2.31 eV (3.4 along b, 1.8 at 13° from a and 1.2 at 47° from c). The plasmon is given for light polarised in the direction in which the crystal conducts best. That polarisation's ε₁ first rises through zero at 1.52 eV, but with an ε₂ of 3.7 that is too damped to count as a plasmon. With such a loss a zero counts only if its width is under a fifth of its energy, and this one's width is more than that energy. The lowest zero that is sharp, or has little loss, is the plasmon at 15.15 eV.", "Up to 8 eV, the mean ε₂ of the transitions between bands has local peaks of 5.8 at 1.4 eV, 7.6 at 3.2 eV and 6.5 at 5.2 eV. For light polarised in the direction in which the crystal conducts best, the ε₂ of the transitions between bands is already over 1 at 0.3 eV, the lowest energy that is looked at, so no onset is given. A clear window, in which it stays under 1 just above the plasmon, is looked for only where the plasmon lies under 5 eV.", "At 633 nm, by axis, ε is 1.6 + 2.3i along b, 5.2 + 3.8i at 20° from a and 8.5 + 2.3i at 14° from c. Depending on the polarisation, the reflectance runs from 12 to 24%, a contrast of 11 points by the unrounded values.", "Between 0.5 and 5 eV, a small sphere of it in water absorbs with its most prominent peak at 1.14 eV, where its cross-section for each volume is 20 μm² per μm³ and ε is −3.5 + 2.2i for the polarisation that absorbs most. By 5 eV that cross-section has risen further, to 35. The sphere's plasmon needs ε₁ near −3.5 and a small ε₂.", "From 0.42 eV to 1.18 eV the crystal is hyperbolic: ε₁ is negative for one polarisation and positive for another, and in both larger in size than ε₂. The loss matters least at 0.84 eV, where ε is −14 + 4.5i along b and 13 + 3.3i at 57° from a. Its lower end is set by the positive ε₁, and just beyond it ε is 4.2 + 4.3i at 54° from c. Its upper end is set by the negative ε₁, and just beyond it ε is −2.2 + 2.4i along b."]}, "run_times": {"this_property": ["r²SCAN+rVV10 single point with independent-particle optics (7 atoms, 384 k-points, 101 bands, k·p interpolation between the k-points): 34 s on 16 vCPUs (Intel Xeon)."]}}